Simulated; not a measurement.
{"formula": "MgAg4Zn4", "space_group": "I4/mmm", "property": "electric field gradients and quadrupole couplings", "method": {"name": "r²SCAN", "program": "dft", "known_error": "In our tests on 74 crystals, 83 quadrupole couplings of various elements lay typically 10% from the measured ones, and within 25% four times in five, though small ones can be far off."}, "notes": ["The gradients are for atoms at rest. Vzz is the tensor's principal value of largest size. A coupling is the size of eQVzz/h, for the isotope's tabulated quadrupole moment Q (Stone, IAEA, INDC(NDS)-0833, 2021)."], "caution": "Some of these results are doubtful; see the notes after them.", "structure": {"cell": {"a": 8.567, "c": 3.91}, "sites": [["Mg", "2a", 0, 0, 0], ["Ag", "8h", 0.3321, 0.3321, 0], ["Zn", "8i", 0.3428, 0, 0]], "relaxed_in": "r²SCAN", "starting_structure": "a calculated one from the Alexandria database"}, "values": {"sites": {"Mg": {"Vzz_1e21_V_per_m2": -0.61, "asymmetry": 0.0, "isotope": "25Mg", "quadrupole_coupling_size_MHz": 2.94, "highest_NQR_line_MHz": 0.882}, "Ag": {"Vzz_1e21_V_per_m2": -1.56, "asymmetry": 0.72}, "Zn": {"Vzz_1e21_V_per_m2": -0.97, "asymmetry": 0.33, "Vzz_axis": "at right angles to c (along its bonds to Mg and Zn)", "isotope": "67Zn", "quadrupole_coupling_size_MHz": 2.87, "highest_NQR_line_MHz": 0.844}}}, "ground_state": {"method": "r²SCAN", "program": "dft", "energy_above_hull_meV_per_atom": 32, "magnetic_order": "none"}, "notes_on_the_results": {"notes": ["At Mg and Ag, a coarser mesh of k-points may change the gradient by up to a quarter, or by 0.04 × 10²¹ V/m² where it is small."]}, "run_times": {"this_property": ["r²SCAN single point with electric field gradients (9 atoms, 3,000 k-points): 15 s on 16 vCPUs (AMD EPYC).", "r²SCAN single point with electric field gradients (9 atoms, 1,296 k-points): 21 s on 4 vCPUs (AMD EPYC).", "Together these used 5.4 vCPU-minutes."]}}